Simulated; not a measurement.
{"formula": "Ba2Ca3Pd2", "space_group": "C2/m", "property": "Bader charges", "method": {"name": "r²SCAN, with Bader's analysis of the density", "program": "our DFT code", "known_error": "In our tests on over 100 crystals, our DFT code's and VASP's mean charges of an element differed by 0.01 e in the median, and by about 0.3 e at most, in perchlorates, where our DFT code's match a calculation with all the electrons."}, "notes": ["Sites are numbered by element in the order of the structure's list, and are given only where an element's atoms differ by 0.05 e or more.", "A Bader charge is not an oxidation state: in a salt it's usually smaller, and in an alloy it also counts how the atoms share the space.", "Our own script averages the atoms' charges, and gives any maximum of the density on a bond between two like atoms of a non-metal or metalloid to those atoms.", "Electrons between the atoms, as in an electride, count as an atom's unless the density has a maximum there."], "values": {"mean_charges_e": {"Ba": 0.84, "Ca": 0.92, "Pd": -2.21}, "charges_of_unlike_sites_e": {"Ca1": 0.99, "Ca2": 0.88}, "mean_basin_volumes_Å3": {"Ba": 37.4, "Ca": 25.2, "Pd": 48.1}}, "structure": {"cell": {"a": 13.387, "b": 4.252, "c": 9.694, "beta": 116.64}, "sites": [["Ba", "4i", 0.3354, 0, 0.2092], ["Ca", "2a", 0, 0, 0], ["Ca", "4i", 0.1303, 0, 0.4237], ["Pd", "4i", 0.3356, 0, 0.7624]], "relaxed_in": "r²SCAN", "starting_structure": "a calculated one from the Alexandria database"}, "ground_state": {"method": "r²SCAN", "program": "our DFT code", "energy_above_hull_meV_per_atom": 48, "magnetic_order": "none"}, "run_times": {"this_property": ["Our DFT code, r²SCAN single point with Bader charges (7 atoms, 400 k-points): 10 s on 16 vCPUs (AMD EPYC)."]}}